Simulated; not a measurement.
{"formula": "Cs2SrPbF6", "space_group": "Fm-3m", "property": "relaxed structure and formation energy", "method": {"name": "r²SCAN", "program": "dft", "known_error": "On oxides and halides in our tests, it missed measured formation enthalpies by 0.07 eV per atom and volumes by 1% on average. Its competing phases and elements may have used any of our builds. Put on one zero, their energies agreed within 0.13 meV per atom in nine of ten, but about one magnetic run in fifty ended in another state."}, "notes": ["A learned potential took the relaxation's first steps, and DFT finished it. No distortion of lower symmetry was looked for, except any that an order of spins or orbitals brings, so the crystal may be unstable against one.", "The values with spin–orbit coupling rest on a further run, with no atom moved. All the others leave it out. In our tests on four compounds of Pb, formation energies lay 0.12 eV per atom below measured enthalpies on average without the coupling, and 0.03 below with it.", "The hull is built from a list of measured and predicted phases of these elements, in the same method. Most of those were relaxed by a learned potential and then loosely by DFT, which in a few left the potential's cell as it was.", "Without spin–orbit coupling, which lowers free atoms of Tl, Pb, Bi and Po, the cohesive energy is too high.", "The formation energy is relative to bcc Cs, fcc Sr (ferromagnetic in r²SCAN, unlike the real metal; the moments lower that metal by about 8 meV per Sr atom), fcc Pb and F₂ molecules.", "Our list of phases has no other structure of this formula, so none was compared.", "Without spin–orbit coupling, the gap in r²SCAN of a halide of Tl or Pb is typically about 10% too narrow.", "With spin–orbit coupling a gap in r²SCAN is usually too narrow, so it needn't be nearer the real one than the gap without."], "structure": {"cell": {"a": 9.601}, "sites": [["Cs", "8c", 0.25, 0.25, 0.25], ["Sr", "4a", 0, 0, 0], ["Pb", "4b", 0.5, 0.5, 0.5], ["F", "24e", 0.2477, 0, 0]], "relaxed_in": "r²SCAN", "before_relaxation": {"source": "a calculated one from the Alexandria database", "space_group": "Fm-3m", "cell": {"a": 9.728}, "sites": [["Cs", "8c", 0.25, 0.25, 0.25], ["Sr", "4a", 0, 0, 0], ["Pb", "4b", 0.5, 0.5, 0.5], ["F", "24e", 0.2476, 0, 0]]}}, "values": {"formation_energy_eV_per_atom": -3.18, "energy_above_hull_meV_per_atom": 18, "cohesive_energy_eV_per_atom": 4.3, "band_gap_eV": 5.32, "gap_is_direct": false, "least_direct_gap_eV": 5.6, "density_g_per_cm3": 5.06, "volume_Å3_per_atom": 22.12, "magnetic_order": "none", "formation_energy_with_spin_orbit_eV_per_atom": -3.143, "band_gap_with_spin_orbit_eV": 4.8, "least_direct_gap_with_spin_orbit_eV": 4.86, "dimensions_of_bonding": 3, "is_polar": false, "nearest_neighbours_Å": {"Sr–F": 2.38, "Pb–F": 2.42, "Cs–F": 3.39}, "neighbours": {"Cs": "12 F at 3.39 Å [CsF₁₂ cuboctahedron]", "Sr": "6 F at 2.38 Å [SrF₆ octahedron]", "Pb": "6 F at 2.42 Å [PbF₆ octahedron]", "F": "1 Sr at 2.38 Å, 1 Pb at 2.42 Å and 4 Cs at 3.39 Å"}, "lowest_mixture_of_other_formulas": [{"formula": "CsPbF3", "space_group": "Pnma", "share_of_atoms": 0.5, "formation_energy_eV_per_atom": -2.709, "structure_is_by_analogy": true}, {"formula": "SrF2", "space_group": "Fm-3m", "share_of_atoms": 0.3, "formation_energy_eV_per_atom": -4.24, "structure_is_from": "the Materials Project"}, {"formula": "CsF", "space_group": "Fm-3m", "share_of_atoms": 0.2, "formation_energy_eV_per_atom": -2.856, "structure_is_from": "the Materials Project"}], "energy_above_that_mixture_meV_per_atom": 18}, "notes_on_the_results": {"notes": ["Through its 6 F, Sr shares corners with 6 Pb. Through its 6 F, Pb shares corners with 6 Sr. That count leaves out Cs.", "The CsPbF₃ in the mixture lies 12 meV per atom below a measured form, which is in space group Pm-3m (COD 1525673).", "No moments survive from a start with parallel spins.", "The band gap is indirect, from L to a point near k = (0.44, 0, 0). The least direct gap lies at L. Here k is in the reciprocal axes of the conventional cell."]}, "run_times": {"relaxation_and_ground_state": ["The learned potential PET-MAD, first guess at the structure, which DFT may not use (10 atoms): 16 s on 4 vCPUs (AMD EPYC).", "r²SCAN single point, 3 runs (10 atoms): from 6 s (6×6×6 k-mesh) to 10 s (4×4×4 k-mesh, spin-polarised) on 4 vCPUs, summing to 23 s.", "r²SCAN relaxation (10 atoms, 4×4×4 k-mesh, 4 steps): 11 s on 4 vCPUs (Intel Xeon).", "r²SCAN single point with band energies, 3 runs (10 atoms, 4×4×4 k-mesh): from 7 s (bands at 21 k-points) to 8 s (bands at 6 k-points) on 4 vCPUs, summing to 23 s.", "r²SCAN+SOC single point with band energies (10 atoms, 3×3×3 k-mesh, bands at 8 k-points): 17 s on 4 vCPUs (Intel Xeon).", "r²SCAN+SOC single point with band energies (10 atoms, 3×3×3 k-mesh, with a search for the band edges over many further k-points): 8 s on 16 vCPUs (Intel Xeon).", "Together these used 8.1 vCPU-minutes."]}}